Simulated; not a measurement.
{"formula": "MgTe", "space_group": "P6_3/mmc", "property": "point defect", "of": {"defect": "interstitial Te"}, "method": {"name": "r²SCAN+rVV10 supercell at one k-point, searched from several starting structures in PBEsol, corrected for its size, and set against HSE06's band edges", "program": "VASP 6.6.1, with our DFT code for the band edges and the permittivity, and pydefect 0.10.1 for the correction", "known_error": "This sort of defect wasn't checked systematically, but donors' levels deeper than 0.1 eV were 0.4 eV from measured ones on average, and anion vacancies' 0.6 eV; formation energies were 0.5 eV off for Schottky and Frenkel pairs, nearly all in halides, and a like calculation of neutral oxygen vacancies was 0.8 eV off."}, "notes": ["Charges from +2 to −2 were calculated, in a supercell of 48 atoms whose images lie 10.8 Å apart. There, at one mean-value k-point, away from Γ, VASP relaxed 16 defect structures with PBEsol, and then, with r²SCAN+rVV10, the best at each charge that the defect held. A relaxation stops, often at its first step in the second functional, once it is predicted to gain under 4 meV more in the first or 8 meV in the second, and that gain is counted. One that runs out of steps may have up to 50 meV left. The size correction (after Kumagai and Oba) uses a static permittivity of 16.5 to 19.9 by axis.", "The remaining notes are on the crystal's structure and ground state.", "The gap in r²SCAN+rVV10 is typically 20 to 30% too narrow, by our tests.", "With spin–orbit coupling a gap in r²SCAN+rVV10 is usually too narrow, so it needn't be nearer the real one than the gap without."], "caution": "Some of these results are doubtful; see the notes after them.", "structure": {"cell": {"a": 4.191, "c": 6.839}, "sites": [["Mg", "2a", 0, 0, 0], ["Te", "2c", "1/3", "2/3", 0.25]], "relaxed_in": "r²SCAN+rVV10", "starting_structure": "a calculated one from the Open Quantum Materials Database"}, "values": {"host_band_gap_eV": 1.51, "stable_charges": [2, 0], "transition_levels": [{"charges": "+2/0", "above_valence_band_eV": 0.14, "below_conduction_band_eV": 1.37}], "formation_energy_with_fermi_level_at_valence_band_top_eV": {"+2": 2.48, "+1": 2.86, "0": 2.76, "-1": 5.04}, "formation_energy_with_fermi_level_in_mid_gap_eV": 2.76, "growth_for_these_energies": {"favours_the_defect": "most", "chemical_potentials_from_elements_at_0_K_eV": {"Te": -0.13}, "in_equilibrium_with": ["solid MgTe₂ from the Materials Project"]}, "opposite_growth": {"chemical_potentials_from_elements_at_0_K_eV": {"Te": -2.01}, "in_equilibrium_with": ["elemental Mg"], "adds_to_formation_energy_eV": 1.88}, "capture_of_a_carrier": {"charge_before": 2, "captures": "electron", "zero_phonon_line_eV": 1.12, "relaxation_energy_eV": 1.05, "mean_phonon_energy_meV": 13, "huang_rhys_factor": 81.6, "classical_barrier_to_nonradiative_capture_eV": 0.0, "emission_peak_if_radiative_eV": null, "emission_width_at_300_K_eV": null}}, "ground_state": {"method": "r²SCAN+rVV10", "program": "our DFT code", "energy_above_hull_meV_per_atom": 23, "magnetic_order": "none"}, "notes_on_the_results": {"notes": ["Aligned by the mean electrostatic potential, HSE06's valence-band top lies 0.25 eV below r²SCAN+rVV10's, and its conduction-band bottom 0.09 eV below r²SCAN+rVV10's, whose gap is 1.34 eV with the supercell's settings. These values leave out spin–orbit coupling, which narrows the ground state's gap by 0.25 eV. Unless it is said below, a deep level stays put while those edges move, so its depth changes by that edge's shift.", "The level (+2/0) takes more than one electron at once (negative U), and there the charge +1 lies 0.25 eV higher.", "At a charge of 0, it has 1 Te at 2.65 Å and 3 Mg at 2.72 Å, and one Te atom has moved 1.3 Å away from it. At a charge of +2, it has 2 Mg at 2.69 to 3.22 Å and 3 Te at 2.82 to 2.85 Å, and one Mg atom has moved 1.1 Å away from it.", "From its element at 0 K, whatever else that would form, it costs 0.13 eV less.", "At a charge of +2 the defect can capture an electron from the conduction-band bottom, which frees 1.12 eV. The atoms then move, by 18.3 amu^½ Å in mass-weighted distance, and give 1.05 eV to phonons, so the emission peaks at 0.08 eV. Of that relaxation, 0.12 eV is the correction for the cell's size, mostly for the ions' polarisation beyond it. The motion and its forces are only those within the cell. By the forces that set off that motion, the phonons' mean energy is 13 meV, and so the Huang–Rhys factor is 82. That makes the band 0.27 eV wide at half its height in the cold, and 0.55 eV at 300 K. The two states' parabolas cross 0.00 eV up, which is the classical barrier to capture without light. Any error in HSE06's gap passes into these energies. This capture is at the level (+2/+1), 0.38 eV above the valence-band top and 1.12 eV below the conduction-band bottom. That isn't among the levels above, since the state at a charge of +1 misses being stable by 0.25 eV where it comes nearest. In that state, with one unpaired electron and 74% of the atoms' spin on seven Te, it has 1 Te at 2.61 Å and 3 Mg at 2.70 to 2.78 Å, and one Te atom has moved 1.3 Å away from it. Stiff modes rule the phonons' mean energy, so the Huang–Rhys factor is a lower bound. By these energies so much of what the capture frees goes to phonons that it would hardly give light, so its peak and width are only for information. In our tests in GaN, this method's emission peaks were 0.15 to 0.9 eV too low.", "That near the valence-band top, and at so high a charge, (+2/0) may not lie in the gap at all, given the error of the correction for the cell's size.", "With the Fermi level at the valence-band top, the formation energy is 7.41 eV at a charge of −2. By these runs that charge is never stable, and in a larger cell the defect may not keep it.", "The level (+2/0) lies inside r²SCAN's own valence band, and would leave the gap if it moved with that edge to HSE06's. Each charge's spin was chosen in PBEsol, at a k-point that splits degenerate levels, so a higher one may be the true one. Only the nearest neighbours are listed, so longer bonds may be left out.", "The remaining notes are on the crystal's structure and ground state.", "The crystal lies 23 meV per atom above another structure of this formula, a measured one (COD 1538744) in space group P6_3mc."]}, "run_times": {"this_property": ["Our DFT code, r²SCAN single point, 2 runs (4 atoms): 4 s (144 k-points) and 6 s (486 k-points) on 4 vCPUs (AMD EPYC).", "Our DFT code, r²SCAN single point with band energies, 3 runs (4 atoms): from 3 s (144 k-points, bands at 21 k-points) to 7 s (144 k-points, bands at 65 k-points) on 4 vCPUs (AMD EPYC), summing to 15 s.", "Our DFT code, HSE06 single point with band energies (4 atoms, 196 k-points, bands at 2 k-points): 23 s on 16 vCPUs (AMD EPYC).", "Our DFT code, r²SCAN DFPT Γ-point phonons, permittivity and Born charges with their ground state (4 atoms, 196 k-points, 600-point k-mesh for the density and further k-points of its own for the field's response): 49 s on 4 vCPUs (AMD EPYC).", "pydefect, finite-size charge corrections, 17 runs: 2 to 4 s each on 4 vCPUs, summing to 36 s.", "Its runs, timed or not, include those on the perfect crystal, and any on an element, but not those behind its hull of competing phases."]}}